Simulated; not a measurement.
{"formula": "K5NpS6", "space_group": "C2/m", "property": "refractive index and optical absorption", "method": {"name": "r²SCAN with spin–orbit coupling, by independent particles, with the shift that would give HSE06's gap without the coupling, and without excitons, local fields or phonons", "program": "dft", "known_error": "In our tests it missed 15 measured gaps of compounds of Tl, Pb or Bi by 0.4 eV on average, mostly too low, and eight refractive indices were 4% too high."}, "notes": ["Each transition is smeared by 0.1 eV, which limits how well an onset is placed.", "The remaining notes are on the crystal's structure and ground state.", "With spin–orbit coupling a gap in r²SCAN+rVV10 is usually too narrow, so it needn't be nearer the real one than the gap without."], "caution": "Some of these results are doubtful; see the notes after them.", "values": {"refractive_index_at_long_wavelengths": 2.19, "electronic_permittivity": 4.78, "refractive_index_at_589_nm": 2.3, "refractive_index_at_589_nm_by_polarisation": {"at 42° from c": 2.28, "along b": 2.3, "at 22° from a": 2.32}, "birefringence_at_long_wavelengths": 0.018, "birefringence_at_589_nm": 0.036, "abbe_number": null, "onset_of_direct_absorption_at_1_per_μm_eV": 1.71, "onset_above_band_gap_eV": 0.04, "onset_of_direct_absorption_at_10_per_μm_eV": 2.41, "direct_absorption_at_589_nm_per_μm": 0.34, "efficiency_of_an_ideal_solar_cell_0.5_μm_thick_by_direct_absorption_percent": 23.8}, "structure": {"cell": {"a": 7.58, "b": 12.957, "c": 7.393, "beta": 110.25}, "sites": [["K", "2a", 0, 0, 0], ["K", "4g", 0, 0.3223, 0], ["K", "4h", 0, 0.1647, 0.5], ["Np", "2d", 0, 0.5, 0.5], ["S", "4i", 0.3033, 0, 0.7095], ["S", "8j", 0.2069, 0.3622, 0.71]], "relaxed_in": "r²SCAN+rVV10", "starting_structure": "a calculated one from the Alexandria database"}, "ground_state": {"method": "r²SCAN+rVV10", "program": "dft", "energy_above_hull_meV_per_atom": 122, "magnetic_order": "none"}, "notes_on_the_results": {"notes": ["Every transition is moved up by 1.27 eV, which without the coupling would make the least direct gap 1.83 eV, as in HSE06. The coupling narrows r²SCAN's least direct gap by 0.13 eV, to 0.44 eV, which the shift makes 1.71 eV. It narrows r²SCAN's band gap by 0.16 eV, and the same change turns the 1.83 eV in HSE06 into 1.67 eV.", "The absorption at 589 nm is rough: near that height above the edge, a sum on this k-mesh without the coupling can give over three times the converged absorption. The absorption that is given below without the coupling is the converged one.", "Up to 9 eV, the mean ε₂, smoothed by 0.1 eV, has 6 peaks, of which the lowest in energy and the most prominent are 1.7 at 1.8 eV, 4.5 at 2.6 eV, 5.5 at 4.7 eV and 6.8 at 5.6 eV.", "Light of 589 nm lies above the direct gap, so the index there is the real part of a complex one, which we haven't tested and which can change fast with the wavelength. The mean index rises by 0.4567 from 656 to 486 nm, for an Abbe number of 2.9, which doesn't count, since the crystal absorbs at or near those wavelengths.", "Sunlight (AM1.5G) offers 23.4 mA/cm² above the band gap of 1.67 eV, of which a film 500 nm thick on a mirror, with no reflection at its front, absorbs 19.0. With only the radiative loss of a perfect absorber with that gap, a film's efficiency would be 23.8%. That is as uncertain as the absorption near the edge.", "Without the coupling, by the same functional and shift, absorption would reach 1 per μm at 2.24 eV, which is 0.41 eV above its band gap of 1.83 eV; at 589 nm the absorption would be 0.32 per μm and the index 2.64; a film's efficiency would be 18.3%.", "With an empty 5f shell, the real absorption can begin far under HSE06's gap. UO₃'s begins about 1 eV under it (Wei et al., Chem. Sci. 16, 6744, 2025), and uranyl salts absorb from 2.5 eV (Skrodzki et al., Sci. Rep. 8, 11629, 2018), though our HSE06 gives UO₂F₂ a gap of 5.0 eV. The shift exceeds the unshifted direct gap with the coupling, so the strength of the absorption near the edge is uncertain. r²SCAN misplaces the f levels of Np, so the transitions from or to them are unreliable.", "HSE06's own gap with the coupling is 1.46 eV, where this spectrum takes 1.67.", "The remaining notes are on the crystal's structure and ground state.", "At its size, the gap in r²SCAN+rVV10 is typically 20 to 40% too narrow, by our tests, and can be under half the real one."]}, "run_times": {"this_property": ["r²SCAN single point, 2 runs (12 atoms): 13 s (3×3×3 k-mesh) and 39 s (5×5×5 k-mesh) on 4 vCPUs (Intel Xeon).", "r²SCAN single point with band energies, 2 runs (12 atoms, 80 k-points): 16 s (bands at 42 k-points) and 27 s (bands at 148 k-points) on 16 vCPUs (Intel Xeon).", "r²SCAN single point with band energies (12 atoms, 80 k-points, bands at 17 k-points): 45 s on 4 vCPUs (Intel Xeon).", "HSE06 single point with band energies (12 atoms, 60 k-points, bands at 4 k-points): 1.9 min on 32 vCPUs (Intel Xeon).", "r²SCAN+SOC single point with band energies (12 atoms, 60 k-points, with a search for the band edges over many further k-points): 6.1 min on 16 vCPUs (Intel Xeon).", "r²SCAN+SOC ground state and band symmetries (12 atoms, 4×4×4 k-mesh): 71 s on 16 vCPUs (Intel Xeon).", "r²SCAN+SOC single point with independent-particle optics (12 atoms, 5×5×5 k-mesh, 10×10×10 k-mesh for the optics, 146 empty bands): 57 min on 16 vCPUs (Intel Xeon).", "r²SCAN single point with independent-particle optics (12 atoms, 5×5×5 k-mesh, 10×10×10 k-mesh for the optics, 73 empty bands): 3.1 min on 16 vCPUs (Intel Xeon).", "r²SCAN single point with independent-particle optics (12 atoms, 96 k-points, 73 empty bands, k·p interpolation between the k-points): 31 min on 4 vCPUs (Intel Xeon).", "Together these used 21 vCPU-hours."]}}